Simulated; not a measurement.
{"formula": "NaCuF3", "space_group": "P2_1/c", "property": "phonon spectrum", "method": {"name": "harmonic phonons by finite displacements in r²SCAN", "program": "Our DFT code for the forces and phonopy 4.13 for the interpolation, with our own scripts for the force constants and sums", "known_error": "In our tests of r²SCAN, 11 of 136 crystals with a measured structure had an imaginary mode, and in 7 crystals whose lowest mode was at 20i to 73i cm⁻¹, VASP's lay within 9 cm⁻¹ of it."}, "notes": ["The LO–TO splitting is from Born charges and ε∞ found by perturbation theory in our DFT code with PBEsol+U, on the crystal as relaxed in PBEsol+U, with a U of 7 eV on Cu, so the longitudinal modes and the highest frequency are less sure than the rest.", "The optical frequencies at Γ are without the shift of the longitudinal modes.", "The zone's boundary is listed only where a wave doubles the cell.", "A negative frequency is an imaginary one.", "Wavevectors q are in the reciprocal axes of the conventional cell.", "The remaining notes are on the crystal's structure and ground state.", "r²SCAN can choose the wrong magnetic order, or give one to a crystal that really has none."], "caution": "Some of these results are doubtful; see the notes after them.", "structure": {"cell": {"a": 5.319, "b": 5.525, "c": 9.337, "beta": 121.98}, "sites": [["Na", "4e", 0.2164, 0.0626, 0.7388], ["Cu", "2a", 0, 0, 0], ["Cu", "2d", 0.5, 0, 0.5], ["F", "4e", 0.1378, 0.2098, 0.4502], ["F", "4e", 0.2183, 0.6898, 0.4321], ["F", "4e", 0.3873, 0.0421, 0.2755]], "relaxed_in": "r²SCAN", "starting_structure": "a calculated one from the Materials Project"}, "values": {"has_imaginary_modes": true, "most_imaginary_frequency_cm-1": -18, "most_imaginary_at": "q = (1/4, 0, −1/4)", "highest_frequency_cm-1": 572, "optical_frequencies_at_gamma_cm-1": [77, 86, 99, 111, 113, 116, 121, 122, 130, 136, 142, 145, 151, 157, 158, 160, 161, 165, 175, 180, 180, 186, 188, 200, 209, 212, 216, 224, 226, 226, 232, 238, 243, 249, 250, 252, 264, 274, 276, 280, 290, 291, 298, 300, 308, 314, 323, 390, 448, 463, 463, 471, 473, 478, 493, 505, 517], "highest_longitudinal_frequency_at_gamma_cm-1": 572, "frequencies_at_zone_boundary_cm-1": {"q = (1/2, 0, 1/2)": [43, 43, 66, 66, 85, 85, 104, 104, 110, 110, 126, 126, 132, 132, 145, 145, 162, 162, 168, 168, 174, 174, 187, 187, 194, 194, 208, 208, 216, 216, 224, 224, 234, 234, 238, 238, 248, 248, 267, 267, 277, 277, 293, 293, 312, 312, 332, 332, 347, 347, 402, 402, 424, 424, 481, 481, 508, 508, 523, 523], "q = (0, 1/2, 0)": [49, 49, 72, 72, 95, 95, 102, 102, 106, 106, 126, 126, 138, 138, 147, 147, 156, 156, 179, 179, 182, 182, 192, 192, 196, 196, 208, 208, 217, 217, 226, 226, 235, 235, 247, 247, 250, 250, 266, 266, 287, 287, 291, 291, 294, 294, 317, 317, 360, 360, 406, 406, 422, 422, 478, 478, 510, 510, 520, 520], "q = (0, 0, 1/2)": [50, 50, 56, 56, 87, 87, 99, 99, 110, 110, 139, 139, 146, 146, 153, 153, 156, 156, 164, 164, 175, 175, 181, 181, 185, 185, 198, 198, 218, 218, 227, 227, 232, 232, 247, 247, 251, 251, 261, 261, 273, 273, 287, 287, 294, 294, 307, 307, 321, 321, 419, 419, 463, 463, 473, 473, 485, 485, 539, 539], "q = (1/2, 0, 0)": [51, 52, 74, 78, 85, 92, 95, 95, 110, 111, 119, 123, 132, 137, 141, 141, 163, 163, 167, 170, 177, 187, 187, 194, 195, 197, 197, 206, 207, 209, 219, 222, 229, 233, 238, 240, 250, 252, 264, 274, 284, 289, 290, 296, 297, 323, 325, 329, 343, 351, 406, 415, 424, 435, 449, 457, 513, 523, 523, 536], "q = (0, 1/2, 1/2)": [59, 59, 68, 68, 85, 85, 91, 91, 116, 116, 119, 119, 150, 150, 156, 156, 171, 171, 173, 173, 179, 179, 180, 180, 198, 198, 216, 216, 218, 218, 224, 224, 233, 233, 238, 238, 254, 254, 264, 264, 289, 289, 289, 289, 303, 303, 310, 310, 359, 359, 412, 412, 427, 427, 449, 449, 517, 517, 531, 531], "q = (1/2, 1/2, 1/2)": [67, 67, 86, 86, 99, 99, 104, 104, 118, 118, 122, 122, 129, 129, 130, 130, 154, 154, 165, 165, 168, 168, 180, 180, 191, 191, 204, 204, 216, 216, 234, 234, 234, 234, 253, 253, 263, 263, 274, 274, 288, 288, 296, 296, 301, 301, 330, 330, 352, 352, 445, 445, 463, 463, 466, 466, 474, 474, 510, 510], "q = (1/2, 1/2, 0)": [74, 74, 86, 86, 100, 100, 105, 105, 108, 108, 115, 115, 128, 128, 140, 140, 147, 147, 165, 165, 173, 173, 188, 188, 195, 195, 200, 200, 213, 213, 228, 228, 242, 242, 252, 252, 257, 257, 273, 273, 284, 284, 296, 296, 308, 308, 327, 327, 368, 368, 419, 419, 462, 462, 465, 465, 476, 476, 525, 525]}, "dispersion_cm-1": {"(ζ, 0, 0)": {"ζ = 0": [0, 0, 0, 77, 86, 99, 111, 113, 118, 121, 122, 130, 136, 142, 145, 151, 159, 159, 161, 165, 165, 180, 180, 181, 186, 188, 201, 209, 212, 223, 224, 226, 228, 233, 242, 243, 249, 252, 264, 274, 274, 280, 281, 290, 291, 300, 308, 314, 323, 346, 390, 448, 463, 463, 473, 479, 493, 493, 517, 534], "ζ = 1/8*": [-13, 28, 43, 77, 80, 96, 109, 113, 113, 121, 123, 124, 140, 141, 146, 153, 155, 158, 164, 165, 173, 174, 179, 181, 189, 193, 202, 210, 211, 214, 223, 224, 230, 239, 243, 245, 246, 253, 261, 270, 277, 279, 288, 291, 293, 300, 308, 316, 323, 344, 394, 441, 459, 459, 469, 482, 490, 502, 520, 532], "ζ = 1/4*": [14, 54, 67, 77, 80, 94, 94, 103, 115, 117, 125, 129, 135, 138, 142, 148, 157, 157, 164, 169, 174, 177, 183, 190, 192, 199, 202, 206, 210, 217, 222, 223, 225, 235, 242, 244, 249, 256, 262, 271, 275, 283, 290, 297, 301, 303, 315, 321, 324, 339, 402, 429, 447, 448, 464, 469, 507, 508, 527, 528], "ζ = 1/2": [51, 52, 74, 78, 85, 92, 95, 95, 110, 111, 119, 123, 132, 137, 141, 141, 163, 163, 167, 170, 177, 187, 187, 194, 195, 197, 197, 206, 207, 209, 219, 222, 229, 233, 238, 240, 250, 252, 264, 274, 284, 289, 290, 296, 297, 323, 325, 329, 343, 351, 406, 415, 424, 435, 449, 457, 513, 523, 523, 536]}, "(0, ζ, 0)": {"ζ = 0": [0, 0, 0, 77, 86, 99, 111, 113, 116, 121, 125, 131, 136, 143, 145, 151, 157, 159, 160, 161, 165, 175, 180, 181, 186, 189, 200, 209, 212, 216, 226, 226, 233, 238, 241, 249, 250, 251, 252, 264, 276, 276, 280, 291, 298, 300, 308, 312, 314, 341, 390, 448, 463, 471, 473, 479, 493, 505, 516, 540], "ζ = 1/6*": [-11, 28, 54, 71, 89, 96, 107, 108, 118, 119, 126, 126, 139, 140, 143, 146, 156, 158, 163, 164, 170, 179, 183, 188, 193, 199, 202, 203, 211, 218, 227, 231, 236, 237, 237, 249, 250, 256, 257, 265, 273, 275, 286, 291, 300, 300, 303, 311, 322, 338, 393, 435, 463, 464, 466, 490, 492, 506, 515, 536], "ζ = 1/4*": [10, 41, 69, 79, 90, 91, 102, 103, 114, 119, 124, 128, 134, 137, 143, 146, 157, 162, 164, 171, 171, 179, 189, 195, 196, 201, 205, 206, 210, 219, 226, 227, 235, 237, 243, 250, 251, 255, 261, 268, 275, 275, 291, 292, 297, 302, 305, 312, 330, 336, 395, 426, 453, 454, 468, 490, 499, 506, 514, 533], "ζ = 1/2": [49, 49, 72, 72, 95, 95, 102, 102, 106, 106, 126, 126, 138, 138, 147, 147, 156, 156, 179, 179, 182, 182, 192, 192, 196, 196, 208, 208, 217, 217, 226, 226, 235, 235, 247, 247, 250, 250, 266, 266, 287, 287, 291, 291, 294, 294, 317, 317, 360, 360, 406, 406, 422, 422, 478, 478, 510, 510, 520, 520]}, "(0, 0, ζ)": {"ζ = 0": [0, 0, 0, 77, 90, 99, 111, 113, 119, 121, 122, 130, 136, 142, 145, 151, 158, 159, 161, 165, 175, 180, 180, 186, 188, 190, 201, 209, 212, 222, 224, 226, 233, 235, 239, 243, 249, 252, 264, 274, 275, 279, 280, 290, 291, 298, 300, 314, 323, 325, 390, 448, 463, 463, 473, 473, 479, 493, 517, 566], "ζ = 1/4*": [26, 29, 45, 69, 79, 97, 106, 110, 112, 120, 127, 137, 141, 141, 144, 155, 155, 161, 162, 169, 170, 178, 179, 185, 187, 190, 194, 208, 213, 220, 225, 227, 232, 236, 240, 245, 250, 251, 262, 271, 273, 275, 283, 289, 292, 297, 302, 312, 322, 324, 398, 441, 463, 463, 473, 473, 478, 491, 524, 557], "ζ = 1/2": [50, 50, 56, 56, 87, 87, 99, 99, 110, 110, 139, 139, 146, 146, 153, 153, 156, 156, 164, 164, 175, 175, 181, 181, 185, 185, 198, 198, 218, 218, 227, 227, 232, 232, 247, 247, 251, 251, 261, 261, 273, 273, 287, 287, 294, 294, 307, 307, 321, 321, 419, 419, 463, 463, 473, 473, 485, 485, 539, 539]}}, "density_of_states": {"bin_width_cm-1": 40, "percent_of_modes": [1, 5, 12, 12, 14, 13, 11, 10, 5, 1, 4, 6, 5, 2, 0], "percent_imaginary": "<0.1"}, "mean_frequency_cm-1": null, "zero_point_energy_meV_per_atom": null, "vibrational_entropy_J_per_K_mol_atoms": null, "isochoric_heat_capacity_J_per_K_mol_atoms": null}, "ground_state": {"method": "r²SCAN", "program": "our DFT code", "energy_above_hull_meV_per_atom": 0, "magnetic_order": "antiferromagnetic"}, "notes_on_the_results": {"notes": ["The force constants are from frozen waves at 8 distinct wavevectors, on a superlattice that is at least 10 Å across. One more wave was calculated, where the interpolation was imaginary.", "There are imaginary modes at 1 of the 9 wavevectors that were calculated. The lowest calculated mode is 18i cm⁻¹ at q = (1/4, 0, −1/4). It has 44% of its kinetic energy on F, 40% on Cu and 16% on Na, and moves the atoms mostly along b. F moves furthest. So the crystal would probably distort at 0 K, unless zero-point motion prevents it. Heat can make such a structure stable, which harmonic phonons can't show.", "The sums over the modes don't count as values, since they need every mode to be real. With every imaginary mode taken as a real one of the same size, the sums over the zone give a mean frequency of 242 cm⁻¹, a zero-point energy of 45.0 meV per atom, and at 298 K an entropy of 26.5 and a heat capacity of 21.9 J/(K·mol of atoms). The lowest gap in the spectrum runs from 368 to 390 cm⁻¹.", "The forces are those of its calculated antiferromagnetic order at 0 K.", "The dispersion's lines are in the reciprocal axes of the conventional cell, and run from Γ up to the wave that doubles the primitive cell. A point with * is interpolated, which is least sure for the lowest branches, and can make a real mode imaginary. At ζ = 0 the longitudinal modes have their shift for that direction. Here the interpolation may well make the lowest modes too soft.", "The remaining notes are on the crystal's structure and ground state.", "Without a U, the gap in r²SCAN of a compound with moments on an open d shell can be several times too narrow."]}, "run_times": {"this_property": ["Our DFT code, r²SCAN single point, 161 runs (spin-polarised): from 37 s (20 atoms, 240 k-points) to 7.7 min (80 atoms, 60 k-points) on 16 vCPUs (AMD EPYC), summing to 5.3 h.", "Our DFT code, PBEsol+U single point, 4 runs (20 atoms, spin-polarised): from 13 s (24 k-points, light settings) to 22 s (40 k-points) on 4 vCPUs (AMD EPYC), summing to 70 s.", "Our DFT code, PBEsol+U single point (20 atoms, 168 k-points, spin-polarised): 25 s on 16 vCPUs (AMD EPYC).", "Our DFT code, PBEsol+U search for the lowest filling of the orbitals, 2 runs (20 atoms, 12 k-points, spin-polarised, light settings): 10 to 19 s each on 4 vCPUs (AMD EPYC).", "Our DFT code, PBEsol+U relaxation (20 atoms, 40 k-points, spin-polarised, 7 steps): 17 s on 16 vCPUs (AMD EPYC).", "Our DFT code, PBEsol+U single point with band energies, 2 runs (20 atoms, 168 k-points, spin-polarised): 25 s (bands at 15 k-points) and 45 s (bands at 152 k-points) on 16 vCPUs (AMD EPYC).", "Our DFT code, PBEsol+U DFPT permittivity and Born charges with their ground state (20 atoms, 75 k-points, further k-points of its own for the field's response, spin-polarised): 50 s on 16 vCPUs (AMD EPYC).", "phonopy, phonon spectrum and thermal properties from given force constants (20 atoms): 6 s on 4 vCPUs (AMD EPYC).", "phonopy, phonon density of states from given force constants (20 atoms): 3 s on 4 vCPUs (AMD EPYC).", "phonopy, phonon dispersion from given force constants (20 atoms): 1 s on 4 vCPUs (AMD EPYC).", "Together these used 86 vCPU-hours."]}}